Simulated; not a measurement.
{"formula": "KBr", "space_group": "Fm-3m", "property": "the elastic constants, and the bulk, shear and Young's moduli", "method": {"name": "small strains, starting from the crystal as relaxed in SCAN", "program": "VASP 6.6.1", "run_in": "SCAN", "as_run": ["VASP strained the relaxed crystal, in SCAN."], "in_general": "The cell is strained slightly along each independent direction, its atoms are relaxed, and the elastic constants are read from the stresses, in the ground state's own method and magnetic order. The moduli are Hill's means for a dense polycrystal at 0 K. They say how a perfect crystal gives at first, and nothing of when it yields or breaks. Our DFT code, VASP or ABINIT gives the forces and stresses, and our own scripts fit the constants to them. Outside our DFT code they also relax the atoms, and they correct VASP's stress for its cutoff."}, "notes": ["VASP strained the relaxed crystal, in SCAN."], "caution": "Some of these results are doubtful; see the notes after them.", "structure": {"cell": {"a": 6.566}, "sites": [["K", "4a", 0, 0, 0], ["Br", "4b", 0.5, 0.5, 0.5]], "relaxed_in": "SCAN", "starting_structure": "a measured one from the Crystallography Open Database"}, "values": {"bulk_modulus_in_GPa": 17, "shear_modulus_in_GPa": 9, "Young's_modulus_in_GPa": 23}, "notes_on_the_results": {"notes": ["Elastic constants in GPa (atoms relaxed under strains of about 1%): C₁₁ = 41.3, C₁₂ = 4.5, C₄₄ = 5.3.", "A polycrystal, by Hill's mean: bulk modulus 16.8 GPa, shear modulus 9.0 GPa, Young's modulus 22.9 GPa, Poisson's ratio 0.27. The crystal is so anisotropic that the mean is only a rough guide, since Reuss's and Voigt's bounds put the shear modulus between 7.4 and 10.5 GPa."]}, "run_times": {"this_calculation": ["The learned potential PET-OMat, finite-difference Hessian to precondition DFT's relaxation, 2 runs (2 atoms): 1 s each on 4 vCPUs (AMD EPYC).", "VASP, SCAN relaxation in a fixed cell for the elastic constants, 2 runs (2 atoms, 7×7×7 k-mesh, 1 step): 27 to 35 s each on 4 vCPUs (Intel Xeon).", "Together these used 4.3 vCPU-minutes."]}}